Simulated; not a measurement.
{"formula": "CrNpCl6", "space_group": "C2/m", "property": "Bader charges", "method": {"name": "r²SCAN+U+rVV10 (U = 1 eV on Cr), with Bader's analysis of the density", "program": "our DFT code", "known_error": "In our tests on over 100 crystals, our DFT code's and VASP's mean charges of an element differed by 0.01 e in the median, and by about 0.3 e at most, in perchlorates, where our DFT code's match a calculation with all the electrons."}, "notes": ["A Bader charge is not an oxidation state: in a salt it's usually smaller, and in an alloy it also counts how the atoms share the space.", "Our own script averages the atoms' charges, and gives any maximum of the density on a bond between two like atoms of a non-metal or metalloid to those atoms.", "The values leave out spin–orbit coupling.", "The remaining notes are on the crystal's structure and ground state.", "A partly filled 5f shell has several states in r²SCAN, and a calculation can end in one that is up to 0.1 eV per atom above the lowest, with another gap and another ranking of the magnetic orders.", "The ground state's moments on neptunium are the spins alone, without the orbital moments that spin–orbit coupling brings. The real moments on neptunium, and their order, may be quite different, or they may vanish.", "r²SCAN puts the filled 5f levels of neptunium too high and the empty ones too low, so the real gap may be much wider than r²SCAN's, as it was by 1.5 to 2 eV in our tests of three dioxides.", "With spin–orbit coupling a gap in r²SCAN+U+rVV10 is usually too narrow, so it needn't be nearer the real one than the gap without.", "r²SCAN+U+rVV10 can choose the wrong magnetic order, or give one to a crystal that really has none."], "caution": "The crystal's structure or ground state is in some doubt; see the notes after the results.", "structure": {"cell": {"a": 6.411, "b": 10.584, "c": 6.275, "beta": 105.71}, "sites": [["Cr", "2a", 0, 0, 0], ["Np", "2d", 0, 0.5, 0.5], ["Cl", "4i", 0.2513, 0, 0.7802], ["Cl", "8j", 0.2058, 0.1584, 0.231]], "relaxed_in": "r²SCAN+U+rVV10 (U = 1 eV on Cr)", "starting_structure": "a calculated one from the Alexandria database"}, "values": {"mean_charges_e": {"Cr": 1.64, "Np": 2.15, "Cl": -0.63}, "mean_basin_volumes_Å3": {"Cr": 9.3, "Np": 20.6, "Cl": 29.2}}, "ground_state": {"method": "r²SCAN+U+rVV10", "program": "our DFT code", "energy_above_hull_meV_per_atom": 107, "magnetic_order": "ferromagnetic", "kind_of_order_is_decided_in_this_method": false}, "notes_on_the_results": {"notes": ["The remaining notes are on the crystal's structure and ground state.", "The magnetic order is undecided, since the lowest states are too close to rank with confidence."]}, "run_times": {"this_property": ["Our DFT code, r²SCAN+U+rVV10 single point with Bader charges (8 atoms, 192 k-points, spin-polarised): 24 s on 16 vCPUs (Intel Xeon)."]}}